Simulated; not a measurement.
{"formula": "C20H14F2", "space_group": "P2_1/c", "property": "electric field gradients and quadrupole couplings", "method": {"name": "r²SCAN+rVV10", "program": "dft", "known_error": "In our tests on 74 crystals, 83 quadrupole couplings of various elements lay typically 10% from the measured ones, and within 25% four times in five, though small ones can be far off."}, "notes": ["The gradients are for atoms at rest. Vzz is the tensor's principal value of largest size. A coupling is the size of eQVzz/h, for the isotope's tabulated quadrupole moment Q (Stone, IAEA, INDC(NDS)-0833, 2021). A site's number counts its element's sites in the structure's order.", "Our tests had no ²H. Where water or a CH₃, NH₃ or NH₄ group turns, a measured coupling is an average, and can be far smaller.", "The remaining notes are on the crystal's structure and ground state.", "In a crystal of molecules, the gap in r²SCAN+rVV10 was typically 35 to 45% narrower than by G₀W₀ in our tests."], "caution": "Some of these results are doubtful; see the notes after them.", "structure": {"cell": {"a": 8.133, "b": 12.474, "c": 6.567, "beta": 99.97}, "sites": [["C", "4e", 0.0077, 0.1639, 0.4869], ["C", "4e", 0.0331, 0.1099, 0.6787], ["C", "4e", 0.0804, 0.5017, 0.5604], ["C", "4e", 0.1046, 0.5581, 0.7549], ["C", "4e", 0.1463, 0.6673, 0.1386], ["C", "4e", 0.1946, 0.1063, 0.8065], ["C", "4e", 0.2142, 0.0514, 0.9892], ["C", "4e", 0.2619, 0.5627, 0.8845], ["C", "4e", 0.2778, 0.6156, 0.0695], ["C", "4e", 0.3396, 0.1631, 0.7421], ["H", "4e", 0.112, 0.2031, 0.4359], ["H", "4e", 0.166, 0.7069, 0.2875], ["H", "4e", 0.3152, 0.249, 0.719], ["H", "4e", 0.3379, 0.0491, 0.0818], ["H", "4e", 0.3707, 0.5243, 0.8435], ["H", "4e", 0.3663, 0.1324, 0.5951], ["H", "4e", 0.4518, 0.1542, 0.8589], ["F", "4e", 0.4295, 0.6168, 0.1941]], "relaxed_in": "r²SCAN+rVV10", "starting_structure": "a measured one from the Crystallography Open Database"}, "values": {"sites": {"C1": {"Vzz_1e21_V_per_m2": 2.98, "asymmetry": 0.08}, "C2": {"Vzz_1e21_V_per_m2": 2.33, "asymmetry": 0.09}, "C3": {"Vzz_1e21_V_per_m2": 2.49, "asymmetry": 0.22}, "C4": {"Vzz_1e21_V_per_m2": 2.62, "asymmetry": 0.1}, "C5": {"Vzz_1e21_V_per_m2": 2.44, "asymmetry": 0.3}, "C6": {"Vzz_1e21_V_per_m2": 2.8, "asymmetry": 0.45}, "C7": {"Vzz_1e21_V_per_m2": 2.41, "asymmetry": 0.28}, "C8": {"Vzz_1e21_V_per_m2": 1.94, "asymmetry": 0.03}, "C9": {"Vzz_1e21_V_per_m2": -4.56, "asymmetry": 0.87}, "C10": {"Vzz_1e21_V_per_m2": 0.64, "asymmetry": 0.48}, "H1": {"Vzz_1e21_V_per_m2": 2.91, "asymmetry": 0.07, "Vzz_axis": "towards a neighbouring C", "isotope": "2H", "quadrupole_coupling_size_MHz": 0.201, "highest_NQR_line_MHz": 0.154}, "H2": {"Vzz_1e21_V_per_m2": 2.88, "asymmetry": 0.07, "Vzz_axis": "towards a neighbouring C", "isotope": "2H", "quadrupole_coupling_size_MHz": 0.199, "highest_NQR_line_MHz": 0.152}, "H3": {"Vzz_1e21_V_per_m2": 2.75, "asymmetry": 0.02, "Vzz_axis": "towards a neighbouring C", "isotope": "2H", "quadrupole_coupling_size_MHz": 0.19, "highest_NQR_line_MHz": 0.144}, "H4": {"Vzz_1e21_V_per_m2": 2.9, "asymmetry": 0.09, "Vzz_axis": "towards a neighbouring C", "isotope": "2H", "quadrupole_coupling_size_MHz": 0.2, "highest_NQR_line_MHz": 0.155}, "H5": {"Vzz_1e21_V_per_m2": 2.91, "asymmetry": 0.09, "Vzz_axis": "towards a neighbouring C", "isotope": "2H", "quadrupole_coupling_size_MHz": 0.201, "highest_NQR_line_MHz": 0.155}, "H6": {"Vzz_1e21_V_per_m2": 2.77, "asymmetry": 0.02, "Vzz_axis": "towards a neighbouring C", "isotope": "2H", "quadrupole_coupling_size_MHz": 0.191, "highest_NQR_line_MHz": 0.144}, "H7": {"Vzz_1e21_V_per_m2": 2.8, "asymmetry": 0.04, "Vzz_axis": "towards a neighbouring C", "isotope": "2H", "quadrupole_coupling_size_MHz": 0.193, "highest_NQR_line_MHz": 0.147}, "F": {"Vzz_1e21_V_per_m2": 27.0, "asymmetry": 0.16}}}, "ground_state": {"method": "r²SCAN+rVV10", "program": "dft", "energy_above_hull_meV_per_atom": 149, "magnetic_order": "none"}, "notes_on_the_results": {"notes": ["Where the asymmetry is near 1, Vzz's sign and axis say little."]}, "run_times": {"this_property": ["r²SCAN+rVV10 single point with electric field gradients (72 atoms, 60 k-points): 16 s on 16 vCPUs (AMD EPYC)."]}}